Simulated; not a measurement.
{"formula": "Ba2NdSbO6", "space_group": "R-3", "property": "electronic permittivity and Born charges", "method": {"name": "HSE06 perturbation theory, with the ions held, on the structure from r²SCAN", "program": "our DFT code", "known_error": "In our tests of HSE06 on 19 crystals without moments, the electronic permittivity was typically 2% from the measured one, and at worst 35% too low, but no tested crystal had 4f in the core."}, "notes": ["The indices and the reflectance, at normal incidence, hold well below the gap and above the vibrations, and the polarisability is by Clausius and Mossotti's relation. A single permittivity is a mean over directions, and the single index and the reflectance follow from the mean electronic permittivity. The principal indices are listed lowest first, and the birefringence is their spread.", "Tensors have x along a and y in the plane of a and b, and a Born tensor is that of the atom at its site's listed position, with a row for each direction of the field.", "The structure's stability wasn't tested in HSE06.", "The values leave out spin–orbit coupling.", "The remaining notes are on the crystal's structure and ground state.", "Nd is calculated as trivalent, with its 4f electrons held in the core, so their moment and levels are left out. Its PAW file is pslibrary's, regenerated with an added f projector that was set by agreement with VASP.", "The gap in r²SCAN is usually too narrow, but the 4f levels that are left out, above all Pr's and Tb's, can really lie inside a wide gap, and make the real one narrower still.", "The ground state's values with spin–orbit coupling are our DFT code's without it, plus the changes that VASP finds in r²SCAN, since our DFT code can't add it with our PAW files that hold 4f electrons in the core."], "structure": {"cell": {"a": 6.087, "c": 14.798}, "sites": [["Ba", "6c", 0, 0, 0.251], ["Nd", "3a", 0, 0, 0], ["Sb", "3b", 0, 0, 0.5], ["O", "18f", 0.0273, 0.4727, 0.2443]], "relaxed_in": "r²SCAN", "starting_structure": "a calculated one from the Materials Project"}, "values": {"electronic_permittivity": 3.84, "refractive_index": 1.96, "principal_refractive_indices": [1.951, 1.965, 1.965], "birefringence": 0.014, "reflectance_below_the_gap": 0.105, "electronic_polarisability_Å3_per_formula_unit": 18.4, "electronic_permittivity_tensor": [[3.86, 0, 0], [0, 3.86, 0], [0, 0, 3.81]], "born_charges_e": [{"site": "Ba", "mean": 2.7, "tensor": [[2.73, 0, 0], [0, 2.73, 0], [0, 0, 2.63]]}, {"site": "Nd", "mean": 4.35, "tensor": [[4.4, -0.14, 0], [0.14, 4.4, 0], [0, 0, 4.25]]}, {"site": "Sb", "mean": 5.03, "tensor": [[5.02, 0.1, 0], [-0.1, 5.02, 0], [0, 0, 5.05]]}, {"site": "O", "mean": -2.46, "tensor": [[-2.69, -0.41, 0.59], [-0.42, -2.27, 0.38], [0.61, 0.35, -2.42]]}]}, "ground_state": {"method": "r²SCAN", "program": "our DFT code", "energy_above_hull_meV_per_atom": 0, "magnetic_order_without_4f_moments": "none"}, "notes_on_the_results": {"notes": ["The field's first k-mesh was too coarse, so HSE06's response is from a finer one."]}, "run_times": {"this_property": ["Our DFT code, HSE06 single point (10 atoms, 16 k-points): 18 s on 16 vCPUs (AMD EPYC).", "Our DFT code, HSE06 DFPT permittivity and Born charges with their ground state, 2 runs (10 atoms): 2.6 min (16 k-points) and 5.4 min (4×4×4 k-mesh) on 16 vCPUs (AMD EPYC).", "Together these used 2.2 vCPU-hours."]}}